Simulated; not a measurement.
{"formula": "LaTiTeO6", "space_group": "P-31c", "property": "magnetic ground state among collinear orders", "method": {"name": "r²SCAN", "program": "dft", "known_error": "On oxides and halides that come out as metals without a U in our tests, it told rightly whether a magnet has a net moment or is an antiferromagnet in 25 of 44, and gave moments to 32 of 38 that have no magnetic order. Its competing phases and elements may have used any of our builds. Put on one zero, their energies agreed within 0.13 meV per atom in nine of ten, but about one magnetic run in fifty ended in another state."}, "notes": ["The moments are spins alone, and a site's is that within a sphere whose radius is about 0.4 of its atom's shortest bond.", "The values with spin–orbit coupling rest on a further run, with no atom moved and the spins started along c. All the others leave it out.", "Without a U, r²SCAN can turn an insulating oxide or halide with moments into a metal.", "r²SCAN can give a metal moments that are too large, or that the real one lacks, and can choose the wrong order."], "caution": "Some of these results are doubtful; see the notes after them.", "values": {"magnetic_order": "antiferromagnetic", "kind_of_order_is_decided_in_this_method": true, "net_moment_μB_per_formula_unit": 0.0, "site_moments_μB": {"Ti": [0.2, -0.2], "Te": [0.1, -0.1], "O": [0.06, -0.06]}, "with_spin_orbit": {"sizes_of_spin_moments_μB": {"Ti": 0.2}}, "without_it_on_the_same_k_points": {"sizes_of_spin_moments_μB": {"Ti": 0.2}}, "list_of_orders": [{"order": "the ground state's order (spins opposed in all of the Ti–Ti pairs at 6.00 Å)", "energy_meV_per_magnetic_atom": -5.0}, {"order": "spins opposed in half of the Ti–Ti pairs at 6.00 Å", "energy_meV_per_magnetic_atom": -2.3}, {"order": "parallel spins", "energy_meV_per_magnetic_atom": 0}, {"order": "no moments", "energy_meV_per_magnetic_atom": 27}]}, "structure": {"cell": {"a": 5.292, "c": 10.328}, "sites": [["La", "2b", 0, 0, 0], ["Ti", "2c", "1/3", "2/3", 0.25], ["Te", "2d", "2/3", "1/3", 0.25], ["O", "12i", 0.0041, 0.3729, 0.1441]], "relaxed_in": "r²SCAN", "starting_structure": "a calculated one from the Alexandria database"}, "ground_state": {"method": "r²SCAN", "program": "dft", "energy_above_hull_meV_per_atom": 113}, "notes_on_the_results": {"notes": ["By their coarse meshes of k-points, the list's energies can be several meV off.", "Spins are parallel out to 5.29 Å, and opposed in all of the Ti–Ti pairs at 6.00 Å and in all at 8.00 Å. The spins form alternating (001) layers, 5.2 Å apart.", "This is the lowest state found from nine collinear starts. The list's distances and energies, per Ti, are from rougher runs with fewer k-points, on the structure relaxed from parallel spins. With the full k-points, and relaxed only where that promised a gain, this state lies 4.5 meV per Ti below parallel spins. Relaxing this order promised next to no gain, so its structure is the one to which the parallel start relaxed."]}}